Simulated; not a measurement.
{"formula": "Zr3Al5", "space_group": "Cmcm", "property": "optical response and colour of a metal", "method": {"name": "r²SCAN", "program": "dft", "known_error": "In our tests on 21 metals, its reflectance near 633 nm missed the measured one by 4 percentage points in the median, but by 19 to 28 in copper, TiN and AuAl₂, and in an earlier test by 38 in VN."}, "notes": ["The spectrum is that of independent particles, without local fields or spin–orbit coupling. The free electrons' damping isn't calculated, but taken as 0.1 eV. The transitions between bands are smeared by 0.1 eV, and their lifetimes, which would smooth peaks and dips, are left out.", "A reflectance is a flat surface's at normal incidence, and the colour is that of its mirror reflection in daylight. They and ε are means over polarisations. The film is free-standing and has that mean ε, and the sunlight is AM1.5G. The sphere is far smaller than the wavelength, and a value for a range is a mean over photon energy.", "The lowest plasmon is taken as the first energy at which ε₁ rises through zero with an ε₂ under 2, or under 5 if that zero is sharp. The strongest peak of energy loss can lie far higher. Over 8 eV ε₁ often grazes zero, so the plasmon can be many eV wide, and another zero could have counted. Its energy hasn't been tested against measurement."], "caution": "The crystal's structure or ground state is in some doubt; see the notes after the results.", "structure": {"cell": {"a": 8.933, "b": 7.119, "c": 9.21}, "sites": [["Zr", "4c", 0, 0.1303, 0.25], ["Zr", "8e", 0.2936, 0, 0], ["Al", "4c", 0, 0.5158, 0.25], ["Al", "8f", 0, 0.1845, 0.5497], ["Al", "8g", 0.2098, 0.7897, 0.25]], "relaxed_in": "r²SCAN", "starting_structure": "a guess, made by putting other elements into another crystal's structure, and relaxing or resizing it with learned potentials"}, "values": {"unscreened_plasma_energy_of_free_electrons_eV": 2.97, "least_unscreened_plasma_energy_over_polarisations_eV": 2.66, "polarisation_of_plasmon_and_onset": "along c", "lowest_plasmon_eV": 16.11, "interband_onset_eV": null, "reflectance_percent": {"450 nm": 50, "550 nm": 48, "633 nm": 48, "650 nm": 49}, "permittivity_at_633_nm": {"ε1": 4.8, "ε2": 18}, "interband_ε2": {"0.5 eV": 55, "0.75 eV": 42, "1 eV": 32, "1.25 eV": 25, "1.5 eV": 22, "2 eV": 18, "3 eV": 16, "5 eV": 12}, "colour_CIELAB": {"L*": 75, "a*": 0, "b*": -1, "C*": 1}, "sunlight_absorbed_by_an_opaque_piece_percent": 46, "daylight_through_a_10_nm_film_percent": 24, "width_of_hyperbolic_range_eV": 0.0, "absorption_of_a_small_sphere_in_water_um2_per_um3": {"400 to 700 nm": 13, "700 to 1350 nm": 5.5}, "mean_interband_ε2_from_800_to_2500_nm": 34}, "ground_state": {"method": "r²SCAN", "program": "dft", "energy_above_hull_meV_per_atom": 31, "magnetic_order": "none"}, "notes_on_the_results": {"notes": ["The free electrons' plasma energy is 2.97 eV (2.7 along a, 3.0 along b and 3.2 along c). The plasmon is given for light polarised along c, where the crystal conducts best. That polarisation's ε₁ first rises through zero at 0.54 eV, but with an ε₂ of 48 that is too damped to count as a plasmon. The lowest zero that is sharp, or has little loss, is the plasmon at 16.11 eV.", "For light polarised along c, the ε₂ of the transitions between bands is already over 1 at 0.3 eV, the lowest energy that is looked at, so no onset is given. A clear window, in which it stays under 1 just above the plasmon, is looked for only where the plasmon lies under 5 eV.", "At 633 nm, depending on the polarisation, it reflects 47% along a, 49% along b and 49% along c, a contrast of 2 points.", "The absorption of a small sphere of it in water has no strong, clear peak between 0.5 and 5 eV, but rises to 40 μm² per μm³ by 5 eV. The sphere's plasmon needs ε₁ near −3.5 and a small ε₂.", "From 2.74 eV to 3.57 eV, ε₁ is negative for one polarisation and positive for another, and that is the widest of several such stretches. But to count as hyperbolic it has to be larger in size than ε₂ in both, and no such range is 0.05 eV wide. Within that stretch it comes nearest at 3.18 eV, where ε is −0.32 + 13i along a, 1.1 + 16i along b and −1.2 + 16i along c.", "The remaining notes are on the crystal's structure and ground state.", "Learned potentials relaxed some other structures of this formula and put them higher, and DFT didn't calculate them, so one may still be lower."]}, "run_times": {"this_property": ["r²SCAN single point with independent-particle optics (16 atoms, 216 k-points, 168 bands, k·p interpolation between the k-points): 61 s on 16 vCPUs (AMD EPYC)."]}}